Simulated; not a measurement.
{"formula": "BiCd2O2(PO4)", "space_group": "Cmc2_1", "property": "relaxed structure and formation energy", "method": {"name": "r²SCAN", "program": "dft", "known_error": "On oxides and halides in our tests, it missed measured formation enthalpies by 0.07 eV per atom and volumes by 1% on average. Its competing phases and elements may have used any of our builds. Put on one zero, their energies agreed within 0.13 meV per atom in nine of ten, but about one magnetic run in fifty ended in another state."}, "notes": ["A learned potential took the relaxation's first steps, and DFT finished it. No distortion of lower symmetry was looked for, except any that an order of spins or orbitals brings, so the crystal may be unstable against one.", "The values with spin–orbit coupling rest on a further run, with no atom moved. All the others leave it out. In our tests on four compounds of Pb, formation energies lay 0.12 eV per atom below measured enthalpies on average without the coupling, and 0.03 below with it.", "The hull is built from a list of measured and predicted phases of these elements, in the same method. Most of those were relaxed by a learned potential and then loosely by DFT, which in a few left the potential's cell as it was.", "Without spin–orbit coupling, which lowers free atoms of Tl, Pb, Bi and Po, the cohesive energy is too high.", "A label such as O1 counts that element's sites, in the structure's order.", "Our list of phases has no other structure of this formula, so none was compared.", "With spin–orbit coupling a gap in r²SCAN is usually too narrow, so it needn't be nearer the real one than the gap without."], "values": {"formation_energy_eV_per_atom": -1.801, "energy_above_hull_meV_per_atom": 0, "cohesive_energy_eV_per_atom": 4.29, "band_gap_eV": 3.32, "gap_is_direct": false, "least_direct_gap_eV": 3.33, "density_g_per_cm3": 6.85, "volume_Å3_per_atom": 13.59, "magnetic_order": "none", "formation_energy_with_spin_orbit_eV_per_atom": -1.757, "band_gap_with_spin_orbit_eV": 3.15, "least_direct_gap_with_spin_orbit_eV": 3.17, "dimensions_of_bonding": 3, "is_polar": true, "nearest_neighbours_Å": {"P–O": 1.54, "Bi–O": 2.19, "Cd–O": 2.21}, "neighbours": {"Bi": "7 O (4 at 2.19 to 2.23 and 3 at 3.02 to 3.04 Å) [2 more O at 3.53 Å]", "Cd": "7 O at 2.21 to 2.76 Å", "P": "4 O (2 at 1.54, 1 at 1.55 and 1 at 1.56 Å)", "O1": "1 P at 1.56 Å and 2 Cd at 2.28 Å", "O2": "1 P at 1.55 Å and 4 Cd (2 at 2.49 and 2 at 2.76 Å)", "O3": "1 P at 1.54 Å, 2 Cd at 2.33 and 2.60 Å and 1 Bi at 3.02 Å", "O4": "2 Bi at 2.19 and 2.23 Å and 2 Cd at 2.21 and 2.27 Å"}, "shortest_distances_of_other_pairs_Å": {"Cd–Cd": 3.32, "Bi–Bi": 3.52, "Bi–Cd": 3.54}, "lowest_mixture_of_other_formulas": [{"formula": "Bi6CdO4(PO4)4", "space_group": "P-1", "share_of_atoms": 0.517, "formation_energy_eV_per_atom": -1.943, "structure_is_by_analogy": true}, {"formula": "CdO", "space_group": "Fm-3m", "share_of_atoms": 0.267, "formation_energy_eV_per_atom": -1.257, "structure_is_from": "the Materials Project"}, {"formula": "Cd3(PO4)2", "space_group": "P2_1/c", "share_of_atoms": 0.217, "formation_energy_eV_per_atom": -2.043, "structure_is_by_analogy": true}], "energy_above_that_mixture_meV_per_atom": -20}, "structure": {"cell": {"a": 8.534, "b": 11.828, "c": 5.384}, "sites": [["Bi", "4a", 0, 0.0962, 0], ["Cd", "8b", 0.1942, 0.3939, 0.0035], ["P", "4a", 0, 0.3177, 0.5422], ["O", "4a", 0, 0.3261, 0.2536], ["O", "4a", 0, 0.4354, 0.6706], ["O", "8b", 0.1495, 0.2565, 0.6322], ["O", "8b", 0.1557, 0.0016, 0.2587]], "relaxed_in": "r²SCAN", "before_relaxation": {"source": "a guess, made by putting other elements into another crystal's structure, and relaxing or resizing it with learned potentials", "space_group": "Cmc2_1", "cell": {"a": 8.569, "b": 11.862, "c": 5.372}, "sites": [["Bi", "4a", 0, 0.0962, 0], ["Cd", "8b", 0.194, 0.3942, 0.0082], ["P", "4a", 0, 0.3144, 0.549], ["O", "4a", 0, 0.3273, 0.2608], ["O", "4a", 0, 0.4303, 0.6863], ["O", "8b", 0.1487, 0.2523, 0.6361], ["O", "8b", 0.1556, 0.0024, 0.2599]]}}, "notes_on_the_results": {"notes": ["Through its 7 O, Bi shares edges with 2 Bi, 6 Cd and 1 P, and corners with 2 Cd and 1 P. Through its 7 O, Cd shares a face with 1 Cd, edges with 3 Bi, 2 Cd and 1 P, and corners with 1 Bi, 4 Cd and 3 P. Through its 4 O, P shares edges with 1 Bi and 2 Cd, and corners with 1 Bi and 6 Cd.", "The formation energy is relative to rhombohedral Bi, hcp Cd, black P (measured enthalpies usually start from red P or else from white P, which lies higher) and O₂ molecules.", "The relaxed crystal is itself among the listed phases, one built by analogy with a form of BiCd₂AsO₆.", "No moments survive from a start with parallel spins.", "The band gap is indirect, from the zone-boundary point k = (0.5, 0.5, 0) to a point near k = (0.5, 0, 0). At their nearest, the two edges' k-points lie 0.27 Å⁻¹ apart. The least direct gap lies at a point near k = (0.5, 0, 0). Here k is in the reciprocal axes of the conventional cell.", "Without spin–orbit coupling, a wide gap in r²SCAN of an oxide of Bi is typically within about 10% of the measured edge of absorption."]}, "run_times": {"relaxation_and_ground_state": ["The learned potential PET-MAD, first guess at the structure, which DFT may not use (20 atoms): 11 s on 4 vCPUs (AMD EPYC).", "r²SCAN single point, 3 runs (20 atoms): from 14 s (24 k-points) to 44 s (175 k-points) on 4 vCPUs (Intel Xeon), summing to 92 s.", "r²SCAN relaxation (20 atoms, 48 k-points, 7 steps): 25 s on 16 vCPUs (Intel Xeon).", "r²SCAN single point with band energies (20 atoms, 48 k-points, bands at 58 k-points): 16 s on 16 vCPUs (Intel Xeon).", "r²SCAN single point with band energies (20 atoms, 48 k-points, bands at 28 k-points): 38 s on 4 vCPUs (Intel Xeon).", "r²SCAN+SOC single point with band energies, 2 runs (20 atoms, 24 k-points): 17 s (bands at 12 k-points) and 20 s (with a search for the band edges over many further k-points) on 16 vCPUs (Intel Xeon).", "Together these used 30 vCPU-minutes."]}}